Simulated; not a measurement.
{"formula": "TlAuTc2O8", "space_group": "C2/m", "property": "spin–orbit splittings at the band edges", "method": {"name": "r²SCAN with spin–orbit coupling", "program": "dft", "known_error": "In our tests on 11 semiconductors with no atom heavier than tellurium, r²SCAN's split-off energies were typically 5% under the measured ones (in Carrier and Wei, arXiv:cond-mat/0403409), while its gaps are usually too narrow, and its spin splittings have had only one test against measurement (Sakano et al., arXiv:1205.3005)."}, "notes": ["The bands, and so the gap, were made self-consistent with spin–orbit coupling, with no atom moved.", "The crystal has an inversion, which with time reversal keeps every level twofold, so no band's spins are split.", "Coordinates of k are in the reciprocal axes of the conventional cell.", "The remaining notes are on the crystal's structure and ground state.", "With spin–orbit coupling a gap in r²SCAN+rVV10 is usually too narrow, so it needn't be nearer the real one than the gap without."], "caution": "The crystal's structure or ground state is in some doubt; see the notes after the results.", "values": {"r²SCAN_gap_without_the_coupling_eV": 0.89, "r²SCAN_gap_with_the_coupling_eV": 0.78, "valence_top_at": "zone-boundary point k = (0.5, 0.5, −0.5)", "conduction_bottom_at": "near k = (0.06, 0.43, −0.38)", "valence_spin_splitting_meV": 0, "valence_spin_splitting_coefficient_α_eV_Å": 0, "conduction_spin_splitting_meV": 0, "conduction_spin_splitting_coefficient_α_eV_Å": 0}, "structure": {"cell": {"a": 10.956, "b": 5.568, "c": 6.776, "beta": 113.43}, "sites": [["Tl", "2a", 0, 0, 0], ["Au", "2d", 0, 0.5, 0.5], ["Tc", "4i", 0.2099, 0, 0.6883], ["O", "4i", 0.1775, 0, 0.4182], ["O", "4i", 0.3776, 0, 0.8306], ["O", "8j", 0.1351, 0.2489, 0.7494]], "relaxed_in": "r²SCAN+rVV10", "starting_structure": "a calculated one from the Alexandria database"}, "ground_state": {"method": "r²SCAN+rVV10", "program": "dft", "energy_above_hull_meV_per_atom": 75, "magnetic_order": "none"}, "notes_on_the_results": {"notes": ["Without the coupling, neither edge is a threefold level that lies clear of the other bands, so no split-off energy is given.", "The remaining notes are on the crystal's structure and ground state.", "In our tests on compounds of Rh, Ir, Pd, Pt or Au with oxygen or a halogen, so narrow a gap in r²SCAN+rVV10 was typically 45 to 65% narrower than HSE06's, which may itself be too wide."]}, "run_times": {"this_property": ["r²SCAN single point, 2 runs (12 atoms): 4 s (48 k-points) and 9 s (196 k-points) on 4 vCPUs (AMD EPYC).", "r²SCAN single point with band energies (12 atoms, 120 k-points, bands at 166 k-points): 8 s on 16 vCPUs (Intel Xeon).", "r²SCAN single point with band energies (12 atoms, 120 k-points, bands at 31 k-points): 9 s on 4 vCPUs (AMD EPYC).", "r²SCAN+SOC single point with band energies (12 atoms, 72 k-points, with a search for the band edges over many further k-points): 11 s on 16 vCPUs (Intel Xeon).", "Together these used 6.5 vCPU-minutes."]}}